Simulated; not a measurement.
{"fragment": "CH3N(C)CH2CN(CH)CH3", "formula": "C6H9N2", "face": "Co(0001)", "about": "Part of a network of reactions for the thermal atomic layer deposition of Co on itself. The slab was cut from the crystal at rev-vdW-DF2's lattice (a = 2.478, c = 4.003 Å), and is 6.0 Å thick, with its lowest 50% of atoms held. It's a magnet in rev-vdW-DF2, with up to 1.7 μB on an atom, and the learned potentials that proposed its structures take no spin. In rev-vdW-DF2's tests of this slab with Cl, CO and an adatom, a finer k-mesh than the energies' moved an energy of adsorption by up to 0.02 eV (1.2%), a wider cell (where the site was the same) by 0.01 eV (0.7%), and more held layers by 0.02 eV (0.9%), where the percentages are of those energies' mean size. r²SCAN+rVV10 makes the clean slab a stronger magnet than rev-vdW-DF2 does (1.80 μB an atom against 1.67), and can stand apart on it: counted from CH₄ and H₂, it puts a C atom 0.67 eV higher, against at most 0.13 on the pure metals without spin.", "method": "Plane-wave PAW DFT. rev-vdW-DF2 made the structures and vibrations, from starts that learned potentials proposed, and r²SCAN+rVV10, optB88-vdW and RPBE are single points on those structures. optB88-vdW is close kin to rev-vdW-DF2, so their agreement shows little, and RPBE has no dispersion, so it binds large fragments too weakly. A star marks what is adsorbed. Each fragment is alone in its cell on a clean face, where a film that grows is crowded and rough. Energies are electronic, with no zero-point energy unless they say so. The slab is Co64, with its lowest 32 atoms held, in a cell of 0.85 nm² by 22.5 Å, with a dipole correction. Its k-mesh is 2×2 shifted for structures and 3×3 shifted for energies, which are extrapolated from a Gaussian smearing of 0.2 eV. Each energy had a search for lower electronic states. rev-vdW-DF2's also tested for a magnet, and the other methods have spin only where it found one. Free molecules and solids were relaxed in rev-vdW-DF2 too, in cells and meshes of their own, and each method has one cutoff for them and the slab. Atoms count as bonded within 1.22 times the sum of their covalent radii plus 0.1 Å, and hollows of different stacking aren't told apart. Wavenumbers are with the slab held still, so by the reduced mass the stretch of a bond to one of its atoms is too low, by up to about half where that atom is much the lighter.", "search": "The learned potential PET-MAD relaxed 112 starts, which were made by docking it at random sites. It then tried 96 changes to the lowest. Another learned potential relaxed 144 more starts. DFT relaxed 5 of the proposed structures.", "known_errors": ["Against 9 binding energies of H, O and small molecules on Ru, Rh and Ir, derived from measurements, the mean absolute error was 0.33 eV (29% of the mean size) in rev-vdW-DF2, 0.49 (43%) in r²SCAN+rVV10, 0.33 (29%) in optB88-vdW and 0.29 (25%) in RPBE. In rev-vdW-DF2, all of them were too strong. RPBE's error is mostly that of NH₃ and two alkanes, which it binds too weakly or not at all. In rev-vdW-DF2, 7 differences between them of over 0.2 eV (0.61 on average) were 25% off, and 100% had the right sign. So rev-vdW-DF2 missed our pass mark (0.2 eV and 25%, with differences under 50% off and 85% right in sign). Trends between faces are barely tested. No measured case had a halogen, a precursor or a large ligand, or was on Mo or a compound.", "A random 75 early fragments were searched again, about three times as hard and from another seed. In rev-vdW-DF2 that found a state over 0.1 eV lower (3% of a mean formation energy) in 6 of them, by at most 0.8 eV. The larger ones among them had had about 50 to 65 starts on PET-MAD, where later ones have 112."], "first_starts_that_became_something_else_on_PET-MAD": {"CH3N(CH)CCH2* + CH3NC*": 7, "cyclo[CCH2N(CH3)CCHN(CH3)]*": 4, "cyclo[C(N(CH)(CH3))CH2N(CH3)C]*": 3, "cyclo[C(N(C)(CH3))CH2N(CH3)C]* + H*": 3, "others": 2}, "formation_energy_eV": {"reaction": "6 CH4(g) + 2 NH3(g) → CH3N(C)CH2CN(CH)CH3* + 10.5 H2(g)", "rev-vdW-DF2": 6.68, "r²SCAN+rVV10": 8.08, "optB88-vdW": 6.79, "RPBE": 10.06, "range": "3.38 eV, 43% of their mean size (1.40 eV without RPBE)", "signs": "agree"}, "in_rev-vdW-DF2": {"bonded": "C to 3 Co (×2); C to 2 Co; N to 1 Co", "bonds_to_the_slab_Å": {"C1–Co(s)": [1.8, 1.85, 1.96], "C10–Co(s)": [1.93, 2.02], "N11–Co(s)": [2.08], "C12–Co(s)": [1.88, 2.06, 2.17]}, "own_bonds_Å": {"C1–N2": 1.36, "N2–C3": 1.46, "N2–C7": 1.46, "C7–C10": 1.53, "C10–N11": 1.45, "N11–C12": 1.41, "N11–C14": 1.47}, "bader_charge_e": -1.01, "bader_charges_e": {"C1": -0.04, "N2": -1.09, "C3": 0.34, "C7": 0.34, "C10": 0.01, "N11": -1.05, "C12": -0.03, "C14": 0.3}, "work_function_eV": {"clean": 5.21, "with_it": 3.43}, "d_band_centre_of_the_bonded_atoms_when_clean_eV": -1.39, "moment_of_the_cell_μB": {"clean": 106.89, "with_it": 102.49}, "largest_move_of_a_slab_atom_Å": 0.19, "wavenumbers_cm-1": "80 114 127 144 173 209 217 246 263 280 308 316 359 412 440 484 569 616 644 662 807 908 928 957 1019 1061 1075 1081 1090 1163 1195 1203 1245 1260 1351 1387 1393 1416 1419 1430 1435 1459 2794 2871 2904 2916 2925 2984 3002 3022 3025", "poses_and_their_eV_above_it_on_the_structures_mesh": [["C to 3 Co (×2); C to 2 Co; N to 1 Co", 0.0], ["C to 3 Co (×2); C to 2 Co; N to 1 Co", 0.1], ["C to 3 Co (×2); C to 2 Co; N to 1 Co", 0.11], ["C to 3 Co (×3); N to 1 Co", 0.12]], "structure_Å": "C1 0.00 0.00 1.21; N2 -0.58 -0.58 2.30; C3 -1.44 0.13 3.23; H4 -0.86 0.52 4.09; H5 -2.23 -0.55 3.60; H6 -1.91 0.97 2.70; C7 0.12 -1.77 2.76; H8 0.79 -1.48 3.60; H9 -0.60 -2.50 3.15; C10 0.91 -2.33 1.58; N11 2.03 -3.15 2.01; C12 2.25 -4.41 1.43; H13 2.99 -4.97 2.06; C14 2.92 -2.69 3.09; H15 3.91 -3.12 2.93; H16 3.01 -1.59 3.04; H17 2.53 -2.99 4.07; Co(s) 1.24 -0.91 0.18; Co(s) -0.02 1.37 0.03; Co(s) -1.31 -0.86 0.02; Co(s) -0.03 -3.03 0.05; Co(s) 2.56 -2.97 0.00; Co(s) 3.72 -5.14 0.01; Co(s) 1.19 -5.16 0.07"}, "doubts": ["Some of these results are doubtful; see the notes after them."], "notes_on_the_results": {"doubts": ["It changes the cell's moment by -4.4 μB in rev-vdW-DF2, but by -2.2 in r²SCAN+rVV10, so their magnetic states may differ."]}, "run_times": ["a search for a fragment's poses with the learned potential PET-MAD (81 atoms): 813 s on 16 vCPUs (AMD EPYC).", "relaxations with a learned potential, and not DFT (81 atoms): 29 s on one shared H100.", "rev-vdW-DF2 relaxation of a slab, 6 runs (64 to 81 atoms): 82 to 433 s each on 16 vCPUs (AMD EPYC, Intel Xeon).", "rev-vdW-DF2 single point on a slab, with a search for lower electronic states, 3 runs (64 to 81 atoms): 138 to 620 s each on 16 vCPUs (Intel Xeon).", "r²SCAN+rVV10 single point on a slab, with a search for lower electronic states, 2 runs (64 to 81 atoms): 241 to 334 s each on 16 vCPUs (AMD EPYC).", "optB88-vdW single point on a slab, with a search for lower electronic states, 2 runs (64 to 81 atoms): 227 to 277 s each on 16 vCPUs (AMD EPYC, Intel Xeon).", "RPBE single point on a slab, with a search for lower electronic states, 2 runs (64 to 81 atoms): 124 to 131 s each on 16 vCPUs (AMD EPYC).", "rev-vdW-DF2 force constants of an adsorbate by finite differences in the DFT code, 3 runs (81 atoms): 562 to 1,011 s each on 16 vCPUs (AMD EPYC)."]}